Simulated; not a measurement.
{"material": "amorphous Zr₀.₆Zn₀.₄O₁.₆ on GaN", "family": "amorphous insulators on GaN and silicon carbide", "design": {"channel": "GaN", "host": "Zr", "guest": "Zn", "share": 0.4, "nitrogen": 0}, "what": "one periodic stack of amorphous Zr₀.₆Zn₀.₄O₁.₆ and GaN(0001), with two interfaces", "formula": "Ga120Zn18Zr27H18N120O81", "method": "Quenched from the melt with the learned potential PET-MAD, and partly relaxed in r²SCAN with the channel's inner planes held. The barriers use this stack's line-up, HSE06 edges for the channel, and dielectric-dependent PBE0 edges for the vibrating glass. The channel is two mirrored halves, whose backs are capped with hydrogen and face each other across a gap.", "check_against_measurements": {"summary": "Barriers for holes were compared with 18 photoemission values from three groups, mostly of simple oxides on GaN. A change of insulator within one group's values was 0.63 eV off, against 1.03 eV for predicting no change, but among the metal oxides alone it was hardly better than predicting no change. Barriers for electrons failed the same check (1.6 eV off, no better than no change), and oxynitrides, the interface's own dipole and the other properties are unchecked.", "properties": {"barrier for holes": {"bar": "missed, with an error in a change of 0.63 eV, where 0.5 was allowed and predicting no change gives 1.03", "least_change_taken_as_resolved": "0.65 eV"}}, "failed": {"barrier for electrons": "an error in a change of 1.63 eV, against a bar of 0.50 and 1.60 for predicting no change"}}, "known_limit": "Against 12 measured cases on GaN and SiC, ten of this method's conduction edges were within about 0.8 eV, as often high as low. MgO's was about 3 eV too low, and that of an oxide of Al and Ti 1.5 eV too high. So a change in the barrier for electrons between insulators was no better than predicting none.", "caveats": ["By our own rule, a cell is partly crystallised if its cations' strongest Bragg peak is over half a perfect crystal's. Glassy ones have 0.15 to 0.4 of it, and some lie between.", "The hybrid's gaps of these glasses can miss those of real films by about 2 eV either way. Silica's is 9.9 eV against a measured 8.9 (Afanas'ev and Stesmans, 2000), and MgO's barriers on GaN are 2.3 eV for holes and 0.1 for electrons, against a measured 1.2 and 2.8 (Supardan and colleagues, 2019)."], "against_photoemission": "This very pair wasn't compared. In the check's ZrO₂ on GaN, the insulator's conduction edge over the channel's valence edge is 0.32 eV below one group's measured value, and the barrier for holes is 0.75 eV above one group's measured value. This design may miss by another amount.", "quench_ps": 13.8, "partly_crystallised": false, "strongest_bragg_peak_of_the_cations": 0.268, "barriers_ev": {"electrons": 1.111, "holes": 1.02}, "r2scan_gap_at_one_k_point_ev": 2.394, "largest_force_left_ev_angstrom": 0.111, "structure_from_learned_potential": {"lattice_angstrom": [[9.567, 5.524, 0.0], [-9.567, 5.524, 0.0], [0.0, 0.0, 47.169]], "sites_fractional": [["Ga", 0.9959, 0.502, 0.5946], ["Ga", 0.1624, 0.8363, 0.5967], ["Ga", 0.0003, 0.0031, 0.5969], ["Ga", 0.1616, 0.3331, 0.5931], ["Ga", 0.3303, 0.6658, 0.5935], ["Ga", 0.334, 0.167, 0.5935], ["Ga", 0.4927, 0.4955, 0.5955], ["Ga", 0.6641, 0.8346, 0.5954], ["Ga", 0.4963, 0.0029, 0.5927], ["Ga", 0.6642, 0.3361, 0.5941], ["Ga", 0.8286, 0.6699, 0.5949], ["Ga", 0.8263, 0.1652, 0.5961], ["N", 0.1639, 0.6697, 0.5819], ["N", 0.327, 0.9972, 0.5808], ["N", 0.1645, 0.1667, 0.581], ["N", 0.329, 0.4998, 0.5806], ["N", 0.4974, 0.8341, 0.5812], ["N", 0.4994, 0.335, 0.5804], ["N", 0.6598, 0.6652, 0.5819], ["N", 0.8327, 0.0015, 0.5824], ["N", 0.6649, 0.1694, 0.5806], ["N", 0.8312, 0.5041, 0.5813], ["N", 0.9969, 0.8352, 0.5821], ["N", 0.9935, 0.3332, 0.5816], ["Ga", 0.1662, 0.6675, 0.5401], ["Ga", 0.3319, 0.9991, 0.5396], ["Ga", 0.166, 0.166, 0.5398], ["Ga", 0.3332, 0.4999, 0.5395], ["Ga", 0.5001, 0.8333, 0.5397], ["Ga", 0.5002, 0.3338, 0.5395], ["Ga", 0.6656, 0.6663, 0.5403], ["Ga", 0.8338, 0.0004, 0.5406], ["Ga", 0.6672, 0.1675, 0.5396], ["Ga", 0.8331, 0.5007, 0.5399], ["Ga", 1.0, 0.8339, 0.5404], ["Ga", 0.9987, 0.3331, 0.54], ["N", 0.0, 0.5, 0.5262], ["N", 0.1667, 0.8333, 0.5262], ["N", 0.0, 0.0, 0.5262], ["N", 0.1667, 0.3333, 0.5262], ["N", 0.3333, 0.6667, 0.5262], ["N", 0.3333, 0.1667, 0.5262], ["N", 0.5, 0.5, 0.5262], ["N", 0.6667, 0.8333, 0.5262], ["N", 0.5, 0.0, 0.5262], ["N", 0.6667, 0.3333, 0.5262], ["N", 0.8333, 0.6667, 0.5262], ["N", 0.8333, 0.1667, 0.5262], ["Ga", 0.0, 0.5, 0.4847], ["Ga", 0.1667, 0.8333, 0.4847], ["Ga", 0.0, 0.0, 0.4847], ["Ga", 0.1667, 0.3333, 0.4847], ["Ga", 0.3333, 0.6667, 0.4847], ["Ga", 0.3333, 0.1667, 0.4847], ["Ga", 0.5, 0.5, 0.4847], ["Ga", 0.6667, 0.8333, 0.4847], ["Ga", 0.5, 0.0, 0.4847], ["Ga", 0.6667, 0.3333, 0.4847], ["Ga", 0.8333, 0.6667, 0.4847], ["Ga", 0.8333, 0.1667, 0.4847], ["N", 0.1667, 0.6667, 0.4711], ["N", 0.3333, 1.0, 0.4711], ["N", 0.1667, 0.1667, 0.4711], ["N", 0.3333, 0.5, 0.4711], ["N", 0.5, 0.8333, 0.4711], ["N", 0.5, 0.3333, 0.4711], ["N", 0.6667, 0.6667, 0.4711], ["N", 0.8333, 1.0, 0.4711], ["N", 0.6667, 0.1667, 0.4711], ["N", 0.8333, 0.5, 0.4711], ["N", 0.0, 0.8333, 0.4711], ["N", 1.0, 0.3333, 0.4711], ["Ga", 0.1667, 0.6667, 0.4296], ["Ga", 0.3333, 1.0, 0.4296], ["Ga", 0.1667, 0.1667, 0.4296], ["Ga", 0.3333, 0.5, 0.4296], ["Ga", 0.5, 0.8333, 0.4296], ["Ga", 0.5, 0.3333, 0.4296], ["Ga", 0.6667, 0.6667, 0.4296], ["Ga", 0.8333, 1.0, 0.4296], ["Ga", 0.6667, 0.1667, 0.4296], ["Ga", 0.8333, 0.5, 0.4296], ["Ga", 0.0, 0.8333, 0.4296], ["Ga", 1.0, 0.3333, 0.4296], ["N", 0.0, 0.5, 0.4161], ["N", 0.1667, 0.8333, 0.4161], ["N", 0.0, 0.0, 0.4161], ["N", 0.1667, 0.3333, 0.4161], ["N", 0.3333, 0.6667, 0.4161], ["N", 0.3333, 0.1667, 0.4161], ["N", 0.5, 0.5, 0.4161], ["N", 0.6667, 0.8333, 0.4161], ["N", 0.5, 0.0, 0.4161], ["N", 0.6667, 0.3333, 0.4161], ["N", 0.8333, 0.6667, 0.4161], ["N", 0.8333, 0.1667, 0.4161], ["Ga", 0.0, 0.5, 0.3746], ["Ga", 0.1667, 0.8333, 0.3746], ["Ga", 0.0, 0.0, 0.3746], ["Ga", 0.1667, 0.3333, 0.3746], ["Ga", 0.3333, 0.6667, 0.3746], ["Ga", 0.3333, 0.1667, 0.3746], ["Ga", 0.5, 0.5, 0.3746], ["Ga", 0.6667, 0.8333, 0.3746], ["Ga", 0.5, 0.0, 0.3746], ["Ga", 0.6667, 0.3333, 0.3746], ["Ga", 0.8333, 0.6667, 0.3746], ["Ga", 0.8333, 0.1667, 0.3746], ["N", 0.1667, 0.6667, 0.361], ["N", 0.3333, 1.0, 0.361], ["N", 0.1667, 0.1667, 0.361], ["N", 0.3333, 0.5, 0.361], ["N", 0.5, 0.8333, 0.361], ["N", 0.5, 0.3333, 0.361], ["N", 0.6667, 0.6667, 0.361], ["N", 0.8333, 1.0, 0.361], ["N", 0.6667, 0.1667, 0.361], ["N", 0.8333, 0.5, 0.361], ["N", 0.0, 0.8333, 0.361], ["N", 1.0, 0.3333, 0.361], ["H", 0.3333, 1.0, 0.3394], ["H", 0.1667, 0.1667, 0.3394], ["H", 0.3333, 0.5, 0.3394], ["H", 0.5, 0.8333, 0.3394], ["H", 0.6667, 0.6667, 0.3394], ["H", 0.6667, 0.1667, 0.3394], ["H", 0.8333, 0.5, 0.3394], ["H", 0.0, 0.8333, 0.3394], ["H", 1.0, 0.3333, 0.3394], ["Ga", 0.0024, 0.4997, 0.0013], ["Ga", 0.1693, 0.8355, 0.0004], ["Ga", 0.9968, 0.9946, 0.9993], ["Ga", 0.1696, 0.3267, 0.001], ["Ga", 0.3338, 0.6626, 0.0014], ["Ga", 0.3323, 0.1618, 0.0006], ["Ga", 0.506, 0.5014, 0.9998], ["Ga", 0.6643, 0.8292, 0.9991], ["Ga", 0.4991, 0.9936, 0.9985], ["Ga", 0.6657, 0.3282, 0.001], ["Ga", 0.8384, 0.6648, 0.997], ["Ga", 0.8316, 0.1614, 0.001], ["N", 0.1674, 0.6662, 0.0141], ["N", 0.3373, 0.9989, 0.0136], ["N", 0.1645, 0.1586, 0.0141], ["N", 0.3355, 0.4949, 0.0136], ["N", 0.5008, 0.8307, 0.014], ["N", 0.4992, 0.3306, 0.0137], ["N", 0.673, 0.6673, 0.0128], ["N", 0.8317, 0.9959, 0.0134], ["N", 0.6653, 0.1611, 0.0138], ["N", 0.8333, 0.4969, 0.0129], ["N", 0.9993, 0.8307, 0.0133], ["N", 0.0009, 0.3307, 0.0133], ["Ga", 0.167, 0.6671, 0.0552], ["Ga", 0.3344, 1.0, 0.0549], ["Ga", 0.1661, 0.165, 0.0552], ["Ga", 0.3341, 0.4993, 0.055], ["Ga", 0.5009, 0.8338, 0.0549], ["Ga", 0.4997, 0.3331, 0.0549], ["Ga", 0.6683, 0.6672, 0.0543], ["Ga", 0.8332, 0.999, 0.0548], ["Ga", 0.666, 0.1654, 0.055], ["Ga", 0.8332, 0.5003, 0.0547], ["Ga", 0.9994, 0.8328, 0.0545], ["Ga", 0.0001, 0.333, 0.055], ["N", 0.0, 0.5, 0.0686], ["N", 0.1667, 0.8333, 0.0686], ["N", 0.0, 0.0, 0.0686], ["N", 0.1667, 0.3333, 0.0686], ["N", 0.3333, 0.6667, 0.0686], ["N", 0.3333, 0.1667, 0.0686], ["N", 0.5, 0.5, 0.0686], ["N", 0.6667, 0.8333, 0.0686], ["N", 0.5, 0.0, 0.0686], ["N", 0.6667, 0.3333, 0.0686], ["N", 0.8333, 0.6667, 0.0686], ["N", 0.8333, 0.1667, 0.0686], ["Ga", 0.0, 0.5, 0.1101], ["Ga", 0.1667, 0.8333, 0.1101], ["Ga", 0.0, 0.0, 0.1101], ["Ga", 0.1667, 0.3333, 0.1101], ["Ga", 0.3333, 0.6667, 0.1101], ["Ga", 0.3333, 0.1667, 0.1101], ["Ga", 0.5, 0.5, 0.1101], ["Ga", 0.6667, 0.8333, 0.1101], ["Ga", 0.5, 0.0, 0.1101], ["Ga", 0.6667, 0.3333, 0.1101], ["Ga", 0.8333, 0.6667, 0.1101], ["Ga", 0.8333, 0.1667, 0.1101], ["N", 0.1667, 0.6667, 0.1237], ["N", 0.3333, 1.0, 0.1237], ["N", 0.1667, 0.1667, 0.1237], ["N", 0.3333, 0.5, 0.1237], ["N", 0.5, 0.8333, 0.1237], ["N", 0.5, 0.3333, 0.1237], ["N", 0.6667, 0.6667, 0.1237], ["N", 0.8333, 1.0, 0.1237], ["N", 0.6667, 0.1667, 0.1237], ["N", 0.8333, 0.5, 0.1237], ["N", 0.0, 0.8333, 0.1237], ["N", 1.0, 0.3333, 0.1237], ["Ga", 0.1667, 0.6667, 0.1652], ["Ga", 0.3333, 1.0, 0.1652], ["Ga", 0.1667, 0.1667, 0.1652], ["Ga", 0.3333, 0.5, 0.1652], ["Ga", 0.5, 0.8333, 0.1652], ["Ga", 0.5, 0.3333, 0.1652], ["Ga", 0.6667, 0.6667, 0.1652], ["Ga", 0.8333, 1.0, 0.1652], ["Ga", 0.6667, 0.1667, 0.1652], ["Ga", 0.8333, 0.5, 0.1652], ["Ga", 0.0, 0.8333, 0.1652], ["Ga", 1.0, 0.3333, 0.1652], ["N", 0.0, 0.5, 0.1788], ["N", 0.1667, 0.8333, 0.1788], ["N", 0.0, 0.0, 0.1788], ["N", 0.1667, 0.3333, 0.1788], ["N", 0.3333, 0.6667, 0.1788], ["N", 0.3333, 0.1667, 0.1788], ["N", 0.5, 0.5, 0.1788], ["N", 0.6667, 0.8333, 0.1788], ["N", 0.5, 0.0, 0.1788], ["N", 0.6667, 0.3333, 0.1788], ["N", 0.8333, 0.6667, 0.1788], ["N", 0.8333, 0.1667, 0.1788], ["Ga", 0.0, 0.5, 0.2202], ["Ga", 0.1667, 0.8333, 0.2202], ["Ga", 0.0, 0.0, 0.2202], ["Ga", 0.1667, 0.3333, 0.2202], ["Ga", 0.3333, 0.6667, 0.2202], ["Ga", 0.3333, 0.1667, 0.2202], ["Ga", 0.5, 0.5, 0.2202], ["Ga", 0.6667, 0.8333, 0.2202], ["Ga", 0.5, 0.0, 0.2202], ["Ga", 0.6667, 0.3333, 0.2202], ["Ga", 0.8333, 0.6667, 0.2202], ["Ga", 0.8333, 0.1667, 0.2202], ["N", 0.1667, 0.6667, 0.2338], ["N", 0.3333, 1.0, 0.2338], ["N", 0.1667, 0.1667, 0.2338], ["N", 0.3333, 0.5, 0.2338], ["N", 0.5, 0.8333, 0.2338], ["N", 0.5, 0.3333, 0.2338], ["N", 0.6667, 0.6667, 0.2338], ["N", 0.8333, 1.0, 0.2338], ["N", 0.6667, 0.1667, 0.2338], ["N", 0.8333, 0.5, 0.2338], ["N", 0.0, 0.8333, 0.2338], ["N", 1.0, 0.3333, 0.2338], ["H", 0.3333, 1.0, 0.2554], ["H", 0.1667, 0.1667, 0.2554], ["H", 0.3333, 0.5, 0.2554], ["H", 0.5, 0.8333, 0.2554], ["H", 0.6667, 0.6667, 0.2554], ["H", 0.6667, 0.1667, 0.2554], ["H", 0.8333, 0.5, 0.2554], ["H", 0.0, 0.8333, 0.2554], ["H", 1.0, 0.3333, 0.2554], ["O", 0.2459, 0.7695, 0.8483], ["Zr", 0.8963, 0.4025, 0.7734], ["O", 0.4584, 0.3392, 0.7306], ["O", 0.1472, 0.2943, 0.9624], ["O", 0.9898, 0.1463, 0.9157], ["Zr", 0.4943, 0.3317, 0.9396], ["O", 0.8505, 0.2846, 0.9116], ["Zn", 0.619, 0.0251, 0.8727], ["O", 0.2016, 0.1073, 0.6824], ["O", 0.2457, 0.0365, 0.8177], ["Zn", 0.412, 0.5813, 0.6577], ["O", 0.1458, 0.4254, 0.9074], ["O", 0.8679, 0.6585, 0.9582], ["O", 0.0709, 0.5573, 0.7403], ["Zn", 0.2648, 0.1988, 0.8387], ["Zn", 0.818, 0.0684, 0.7543], ["Zr", 0.337, 0.9946, 0.7813], ["O", 0.8061, 0.8055, 0.9095], ["O", 0.1076, 0.5027, 0.6848], ["Zn", 0.6403, 0.3686, 0.7151], ["O", 0.1583, 0.2732, 0.8621], ["O", 0.9585, 0.7894, 0.8452], ["Zr", 0.496, 0.8895, 0.7132], ["Zr", 0.0169, 0.3354, 0.9417], ["O", 0.8836, 0.5585, 0.7918], ["O", 0.1496, 0.3226, 0.6325], ["Zn", 0.468, 0.514, 0.8272], ["Zr", 0.9496, 0.3546, 0.7102], ["Zr", 0.432, 0.7771, 0.9313], ["O", 0.6541, 0.8357, 0.6345], ["Zr", 0.1688, 0.6688, 0.6595], ["O", 0.5447, 0.5052, 0.9616], ["Zr", 0.4074, 0.7964, 0.823], ["O", 0.6465, 0.6259, 0.8109], ["Zn", 0.8288, 0.0334, 0.6661], ["O", 0.3262, 0.6662, 0.6337], ["O", 0.5531, 0.7017, 0.6873], ["O", 0.6767, 0.3446, 0.6336], ["O", 0.6793, 0.5214, 0.688], ["O", 0.341, 0.4235, 0.6857], ["O", 0.1477, 0.8281, 0.6369], ["O", 0.3471, 0.8094, 0.6809], ["O", 0.6373, 0.658, 0.7433], ["O", 0.4883, 0.9925, 0.8035], ["O", 0.6362, 0.9759, 0.9123], ["O", 0.6192, 0.4724, 0.908], ["Zr", 0.3585, 0.2956, 0.7694], ["Zr", 0.1552, 0.1156, 0.9325], ["Zn", 0.7009, 0.7204, 0.6586], ["O", 0.7435, 0.4649, 0.8497], ["Zr", 0.28, 0.2774, 0.6539], ["O", 0.4552, 0.4665, 0.6337], ["Zr", 0.8085, 0.5151, 0.6605], ["O", 0.6352, 0.0063, 0.6799], ["Zn", 0.631, 0.7418, 0.7794], ["O", 0.1203, 0.9806, 0.9042], ["O", 0.511, 0.9854, 0.9592], ["O", 0.3178, 0.4535, 0.7532], ["O", 0.1534, 0.8926, 0.7086], ["O", 0.3908, 0.6926, 0.7301], ["O", 0.5773, 0.1649, 0.8561], ["O", 0.4792, 0.2315, 0.788], ["Zn", 0.9943, 0.3304, 0.6508], ["Zr", 0.2605, 0.6126, 0.764], ["O", 0.8171, 0.1065, 0.8611], ["O", 0.6796, 0.9327, 0.731], ["Zr", 0.591, 0.3385, 0.8753], ["O", 0.5915, 0.8966, 0.8411], ["O", 0.504, 0.018, 0.6314], ["O", 0.0434, 0.4416, 0.8557], ["O", 0.9961, 0.5071, 0.6343], ["Zn", 0.5011, 0.858, 0.6498], ["O", 0.541, 0.2054, 0.9112], ["Zr", 0.0598, 0.6858, 0.9382], ["O", 0.8143, 0.1689, 0.6356], ["Zr", 0.3293, 0.4546, 0.8882], ["O", 0.4477, 0.636, 0.9066], ["O", 0.0199, 0.5041, 0.9608], ["O", 0.994, 0.676, 0.6797], ["Zr", 0.9759, 0.2653, 0.8799], ["O", 0.1035, 0.4739, 0.7911], ["O", 0.2476, 0.7304, 0.9146], ["Zn", 0.7141, 0.6351, 0.9334], ["O", 0.5032, 0.1744, 0.691], ["O", 0.3362, 0.5541, 0.8471], ["O", 0.3014, 0.3457, 0.8076], ["O", 0.3468, 0.1754, 0.6318], ["O", 0.7676, 0.2347, 0.7994], ["O", 0.1691, 0.8471, 0.962], ["Zr", 0.6582, 0.1537, 0.9358], ["O", 0.2488, 0.0991, 0.7548], ["Zn", 0.1328, 0.6335, 0.8781], ["Zr", 0.7861, 0.0757, 0.818], ["O", 0.3451, 0.6626, 0.9635], ["O", 0.2571, 0.7845, 0.7839], ["O", 0.9803, 0.9918, 0.9597], ["O", 0.9891, 0.6602, 0.8985], ["Zr", 0.6283, 0.1697, 0.659], ["O", 0.6649, 0.8307, 0.9598], ["O", 0.3253, 0.1686, 0.9611], ["O", 0.9406, 0.2578, 0.7485], ["Zr", 0.3209, 0.0882, 0.714], ["O", 0.9547, 0.2094, 0.6865], ["O", 0.8295, 0.1633, 0.9608], ["O", 0.9903, 0.1968, 0.8158], ["O", 0.4297, 0.6804, 0.7922], ["O", 0.4362, 0.3625, 0.8584], ["O", 0.8611, 0.874, 0.6834], ["Zr", 0.1461, 0.3909, 0.8252], ["O", 0.816, 0.6691, 0.6346], ["O", 0.7994, 0.3412, 0.6814], ["O", 0.0138, 0.0036, 0.6361], ["O", 0.4111, 0.9863, 0.7379], ["O", 0.3228, 0.3005, 0.9144], ["O", 0.7917, 0.378, 0.737], ["Zn", 0.0802, 0.7043, 0.7189], ["Zr", 0.0532, 0.9036, 0.6671], ["Zn", 0.963, 0.8165, 0.8873], ["O", 0.7635, 0.9419, 0.7871], ["Zn", 0.5861, 0.1963, 0.816], ["O", 0.6425, 0.2972, 0.9621], ["Zr", 0.8159, 0.6199, 0.8238], ["Zn", 0.1516, 0.8668, 0.8383], ["Zr", 0.8126, 0.955, 0.9324], ["Zr", 0.4589, 0.5363, 0.7198], ["Zn", 0.7334, 0.8017, 0.7152]]}, "structure_after_r2scan": {"lattice_angstrom": [[9.567, 5.524, 0.0], [-9.567, 5.524, 0.0], [0.0, 0.0, 47.169]], "sites_fractional": [["Ga", 0.9982, 0.504, 0.5947], ["Ga", 0.1642, 0.8382, 0.5964], ["Ga", 0.0017, 0.004, 0.5968], ["Ga", 0.1632, 0.3342, 0.5932], ["Ga", 0.3321, 0.6671, 0.5936], ["Ga", 0.335, 0.169, 0.5939], ["Ga", 0.4945, 0.497, 0.5954], ["Ga", 0.6644, 0.8348, 0.5948], ["Ga", 0.498, 0.0049, 0.5929], ["Ga", 0.6663, 0.3376, 0.5942], ["Ga", 0.8295, 0.6708, 0.5947], ["Ga", 0.8282, 0.1663, 0.5961], ["N", 0.1659, 0.6715, 0.5819], ["N", 0.3288, 0.9996, 0.5809], ["N", 0.1657, 0.168, 0.581], ["N", 0.3304, 0.501, 0.5806], ["N", 0.4982, 0.8359, 0.5811], ["N", 0.5012, 0.3362, 0.5805], ["N", 0.6612, 0.6662, 0.5816], ["N", 0.8338, 0.0023, 0.5824], ["N", 0.6668, 0.171, 0.5807], ["N", 0.8332, 0.5055, 0.5813], ["N", 0.9981, 0.8361, 0.582], ["N", 0.9952, 0.3347, 0.5817], ["Ga", 0.1665, 0.6678, 0.5402], ["Ga", 0.3321, 0.9995, 0.5397], ["Ga", 0.1662, 0.1662, 0.5399], ["Ga", 0.3333, 0.5, 0.5395], ["Ga", 0.5001, 0.8336, 0.5397], ["Ga", 0.5004, 0.3339, 0.5396], ["Ga", 0.6657, 0.6662, 0.5401], ["Ga", 0.8341, 0.0007, 0.5406], ["Ga", 0.6674, 0.1677, 0.5397], ["Ga", 0.8333, 0.5008, 0.5399], ["Ga", 0.0001, 0.8341, 0.5404], ["Ga", 0.9989, 0.3332, 0.5401], ["N", 0.0, 0.5, 0.5262], ["N", 0.1667, 0.8333, 0.5262], ["N", 0.0, 0.0, 0.5262], ["N", 0.1667, 0.3333, 0.5262], ["N", 0.3333, 0.6667, 0.5262], ["N", 0.3333, 0.1667, 0.5262], ["N", 0.5, 0.5, 0.5262], ["N", 0.6667, 0.8333, 0.5262], ["N", 0.5, 0.0, 0.5262], ["N", 0.6667, 0.3333, 0.5262], ["N", 0.8333, 0.6667, 0.5262], ["N", 0.8333, 0.1667, 0.5262], ["Ga", 0.0, 0.5, 0.4847], ["Ga", 0.1667, 0.8333, 0.4847], ["Ga", 0.0, 0.0, 0.4847], ["Ga", 0.1667, 0.3333, 0.4847], ["Ga", 0.3333, 0.6667, 0.4847], ["Ga", 0.3333, 0.1667, 0.4847], ["Ga", 0.5, 0.5, 0.4847], ["Ga", 0.6667, 0.8333, 0.4847], ["Ga", 0.5, 0.0, 0.4847], ["Ga", 0.6667, 0.3333, 0.4847], ["Ga", 0.8333, 0.6667, 0.4847], ["Ga", 0.8333, 0.1667, 0.4847], ["N", 0.1667, 0.6667, 0.4711], ["N", 0.3333, 1.0, 0.4711], ["N", 0.1667, 0.1667, 0.4711], ["N", 0.3333, 0.5, 0.4711], ["N", 0.5, 0.8333, 0.4711], ["N", 0.5, 0.3333, 0.4711], ["N", 0.6667, 0.6667, 0.4711], ["N", 0.8333, 1.0, 0.4711], ["N", 0.6667, 0.1667, 0.4711], ["N", 0.8333, 0.5, 0.4711], ["N", 0.0, 0.8333, 0.4711], ["N", 1.0, 0.3333, 0.4711], ["Ga", 0.1667, 0.6667, 0.4296], ["Ga", 0.3333, 1.0, 0.4296], ["Ga", 0.1667, 0.1667, 0.4296], ["Ga", 0.3333, 0.5, 0.4296], ["Ga", 0.5, 0.8333, 0.4296], ["Ga", 0.5, 0.3333, 0.4296], ["Ga", 0.6667, 0.6667, 0.4296], ["Ga", 0.8333, 1.0, 0.4296], ["Ga", 0.6667, 0.1667, 0.4296], ["Ga", 0.8333, 0.5, 0.4296], ["Ga", 0.0, 0.8333, 0.4296], ["Ga", 1.0, 0.3333, 0.4296], ["N", 0.0, 0.5, 0.4161], ["N", 0.1667, 0.8333, 0.4161], ["N", 0.0, 0.0, 0.4161], ["N", 0.1667, 0.3333, 0.4161], ["N", 0.3333, 0.6667, 0.4161], ["N", 0.3333, 0.1667, 0.4161], ["N", 0.5, 0.5, 0.4161], ["N", 0.6667, 0.8333, 0.4161], ["N", 0.5, 0.0, 0.4161], ["N", 0.6667, 0.3333, 0.4161], ["N", 0.8333, 0.6667, 0.4161], ["N", 0.8333, 0.1667, 0.4161], ["Ga", 0.0, 0.5, 0.3746], ["Ga", 0.1667, 0.8333, 0.3746], ["Ga", 0.0, 0.0, 0.3746], ["Ga", 0.1667, 0.3333, 0.3746], ["Ga", 0.3333, 0.6667, 0.3746], ["Ga", 0.3333, 0.1667, 0.3746], ["Ga", 0.5, 0.5, 0.3746], ["Ga", 0.6667, 0.8333, 0.3746], ["Ga", 0.5, 0.0, 0.3746], ["Ga", 0.6667, 0.3333, 0.3746], ["Ga", 0.8333, 0.6667, 0.3746], ["Ga", 0.8333, 0.1667, 0.3746], ["N", 0.1667, 0.6667, 0.361], ["N", 0.3333, 1.0, 0.361], ["N", 0.1667, 0.1667, 0.361], ["N", 0.3333, 0.5, 0.361], ["N", 0.5, 0.8333, 0.361], ["N", 0.5, 0.3333, 0.361], ["N", 0.6667, 0.6667, 0.361], ["N", 0.8333, 1.0, 0.361], ["N", 0.6667, 0.1667, 0.361], ["N", 0.8333, 0.5, 0.361], ["N", 0.0, 0.8333, 0.361], ["N", 1.0, 0.3333, 0.361], ["H", 0.3333, 1.0, 0.3394], ["H", 0.1667, 0.1667, 0.3394], ["H", 0.3333, 0.5, 0.3394], ["H", 0.5, 0.8333, 0.3394], ["H", 0.6667, 0.6667, 0.3394], ["H", 0.6667, 0.1667, 0.3394], ["H", 0.8333, 0.5, 0.3394], ["H", 0.0, 0.8333, 0.3394], ["H", 1.0, 0.3333, 0.3394], ["Ga", 0.0038, 0.5011, 0.0012], ["Ga", 0.1704, 0.8369, 0.0004], ["Ga", 0.9981, 0.9958, 0.9994], ["Ga", 0.1708, 0.3279, 0.0009], ["Ga", 0.3352, 0.6643, 0.0015], ["Ga", 0.3339, 0.1635, 0.0007], ["Ga", 0.5077, 0.5029, 0.9998], ["Ga", 0.6659, 0.8307, 0.9992], ["Ga", 0.5008, 0.995, 0.9985], ["Ga", 0.6669, 0.3291, 0.0011], ["Ga", 0.8398, 0.6659, 0.9972], ["Ga", 0.8334, 0.1632, 0.0009], ["N", 0.1685, 0.6675, 0.014], ["N", 0.3389, 0.0003, 0.0135], ["N", 0.1658, 0.1599, 0.014], ["N", 0.337, 0.4962, 0.0134], ["N", 0.5024, 0.8321, 0.014], ["N", 0.5009, 0.3321, 0.0138], ["N", 0.6745, 0.6688, 0.0128], ["N", 0.8332, 0.9975, 0.0134], ["N", 0.6668, 0.1622, 0.0137], ["N", 0.8346, 0.4978, 0.0129], ["N", 0.0006, 0.8319, 0.0134], ["N", 0.0026, 0.3323, 0.0132], ["Ga", 0.167, 0.6673, 0.0552], ["Ga", 0.3346, 0.0001, 0.0548], ["Ga", 0.1662, 0.1651, 0.0551], ["Ga", 0.3342, 0.4994, 0.055], ["Ga", 0.501, 0.8341, 0.055], ["Ga", 0.4998, 0.3333, 0.055], ["Ga", 0.6685, 0.6675, 0.0543], ["Ga", 0.8332, 0.9992, 0.0548], ["Ga", 0.6661, 0.1654, 0.055], ["Ga", 0.8333, 0.5005, 0.0547], ["Ga", 0.9995, 0.8329, 0.0546], ["Ga", 0.0002, 0.3332, 0.055], ["N", 0.0, 0.5, 0.0686], ["N", 0.1667, 0.8333, 0.0686], ["N", 0.0, 0.0, 0.0686], ["N", 0.1667, 0.3333, 0.0686], ["N", 0.3333, 0.6667, 0.0686], ["N", 0.3333, 0.1667, 0.0686], ["N", 0.5, 0.5, 0.0686], ["N", 0.6667, 0.8333, 0.0686], ["N", 0.5, 0.0, 0.0686], ["N", 0.6667, 0.3333, 0.0686], ["N", 0.8333, 0.6667, 0.0686], ["N", 0.8333, 0.1667, 0.0686], ["Ga", 0.0, 0.5, 0.1101], ["Ga", 0.1667, 0.8333, 0.1101], ["Ga", 0.0, 0.0, 0.1101], ["Ga", 0.1667, 0.3333, 0.1101], ["Ga", 0.3333, 0.6667, 0.1101], ["Ga", 0.3333, 0.1667, 0.1101], ["Ga", 0.5, 0.5, 0.1101], ["Ga", 0.6667, 0.8333, 0.1101], ["Ga", 0.5, 0.0, 0.1101], ["Ga", 0.6667, 0.3333, 0.1101], ["Ga", 0.8333, 0.6667, 0.1101], ["Ga", 0.8333, 0.1667, 0.1101], ["N", 0.1667, 0.6667, 0.1237], ["N", 0.3333, 1.0, 0.1237], ["N", 0.1667, 0.1667, 0.1237], ["N", 0.3333, 0.5, 0.1237], ["N", 0.5, 0.8333, 0.1237], ["N", 0.5, 0.3333, 0.1237], ["N", 0.6667, 0.6667, 0.1237], ["N", 0.8333, 1.0, 0.1237], ["N", 0.6667, 0.1667, 0.1237], ["N", 0.8333, 0.5, 0.1237], ["N", 0.0, 0.8333, 0.1237], ["N", 1.0, 0.3333, 0.1237], ["Ga", 0.1667, 0.6667, 0.1652], ["Ga", 0.3333, 1.0, 0.1652], ["Ga", 0.1667, 0.1667, 0.1652], ["Ga", 0.3333, 0.5, 0.1652], ["Ga", 0.5, 0.8333, 0.1652], ["Ga", 0.5, 0.3333, 0.1652], ["Ga", 0.6667, 0.6667, 0.1652], ["Ga", 0.8333, 1.0, 0.1652], ["Ga", 0.6667, 0.1667, 0.1652], ["Ga", 0.8333, 0.5, 0.1652], ["Ga", 0.0, 0.8333, 0.1652], ["Ga", 1.0, 0.3333, 0.1652], ["N", 0.0, 0.5, 0.1788], ["N", 0.1667, 0.8333, 0.1788], ["N", 0.0, 0.0, 0.1788], ["N", 0.1667, 0.3333, 0.1788], ["N", 0.3333, 0.6667, 0.1788], ["N", 0.3333, 0.1667, 0.1788], ["N", 0.5, 0.5, 0.1788], ["N", 0.6667, 0.8333, 0.1788], ["N", 0.5, 0.0, 0.1788], ["N", 0.6667, 0.3333, 0.1788], ["N", 0.8333, 0.6667, 0.1788], ["N", 0.8333, 0.1667, 0.1788], ["Ga", 0.0, 0.5, 0.2202], ["Ga", 0.1667, 0.8333, 0.2202], ["Ga", 0.0, 0.0, 0.2202], ["Ga", 0.1667, 0.3333, 0.2202], ["Ga", 0.3333, 0.6667, 0.2202], ["Ga", 0.3333, 0.1667, 0.2202], ["Ga", 0.5, 0.5, 0.2202], ["Ga", 0.6667, 0.8333, 0.2202], ["Ga", 0.5, 0.0, 0.2202], ["Ga", 0.6667, 0.3333, 0.2202], ["Ga", 0.8333, 0.6667, 0.2202], ["Ga", 0.8333, 0.1667, 0.2202], ["N", 0.1667, 0.6667, 0.2338], ["N", 0.3333, 1.0, 0.2338], ["N", 0.1667, 0.1667, 0.2338], ["N", 0.3333, 0.5, 0.2338], ["N", 0.5, 0.8333, 0.2338], ["N", 0.5, 0.3333, 0.2338], ["N", 0.6667, 0.6667, 0.2338], ["N", 0.8333, 1.0, 0.2338], ["N", 0.6667, 0.1667, 0.2338], ["N", 0.8333, 0.5, 0.2338], ["N", 0.0, 0.8333, 0.2338], ["N", 1.0, 0.3333, 0.2338], ["H", 0.3333, 1.0, 0.2554], ["H", 0.1667, 0.1667, 0.2554], ["H", 0.3333, 0.5, 0.2554], ["H", 0.5, 0.8333, 0.2554], ["H", 0.6667, 0.6667, 0.2554], ["H", 0.6667, 0.1667, 0.2554], ["H", 0.8333, 0.5, 0.2554], ["H", 0.0, 0.8333, 0.2554], ["H", 1.0, 0.3333, 0.2554], ["O", 0.2524, 0.7728, 0.8486], ["Zr", 0.9083, 0.4128, 0.7737], ["O", 0.4671, 0.3461, 0.7306], ["O", 0.1492, 0.2962, 0.9623], ["O", 0.9929, 0.1472, 0.9157], ["Zr", 0.498, 0.3335, 0.9396], ["O", 0.8549, 0.2859, 0.9114], ["Zn", 0.6222, 0.0269, 0.8729], ["O", 0.2099, 0.1148, 0.6827], ["O", 0.2553, 0.0414, 0.8179], ["Zn", 0.4245, 0.5915, 0.6576], ["O", 0.1505, 0.4271, 0.9072], ["O", 0.8718, 0.661, 0.9583], ["O", 0.0808, 0.5652, 0.7411], ["Zn", 0.2732, 0.2042, 0.8385], ["Zn", 0.8266, 0.0786, 0.7549], ["Zr", 0.3485, 0.0023, 0.7814], ["O", 0.8091, 0.8078, 0.9097], ["O", 0.1154, 0.5204, 0.6861], ["Zn", 0.6477, 0.3708, 0.7156], ["O", 0.1636, 0.2751, 0.8619], ["O", 0.9664, 0.7947, 0.8456], ["Zr", 0.5055, 0.8983, 0.7134], ["Zr", 0.0208, 0.3387, 0.9414], ["O", 0.8942, 0.5678, 0.7919], ["O", 0.1524, 0.3257, 0.6326], ["Zn", 0.4735, 0.5223, 0.8267], ["Zr", 0.9596, 0.3648, 0.7105], ["Zr", 0.4356, 0.7805, 0.9317], ["O", 0.6494, 0.8302, 0.6337], ["Zr", 0.1781, 0.6788, 0.6591], ["O", 0.5481, 0.5068, 0.9616], ["Zr", 0.413, 0.8024, 0.823], ["O", 0.6538, 0.6311, 0.8108], ["Zn", 0.8414, 0.046, 0.6678], ["O", 0.3289, 0.6678, 0.6336], ["O", 0.5646, 0.7087, 0.6874], ["O", 0.6832, 0.3489, 0.6336], ["O", 0.686, 0.5231, 0.6885], ["O", 0.3503, 0.4326, 0.686], ["O", 0.154, 0.8346, 0.6366], ["O", 0.3588, 0.8183, 0.6805], ["O", 0.6474, 0.6677, 0.7433], ["O", 0.5016, 0.0024, 0.8036], ["O", 0.6383, 0.9777, 0.9123], ["O", 0.6211, 0.4755, 0.908], ["Zr", 0.3659, 0.3018, 0.7693], ["Zr", 0.1586, 0.1166, 0.9329], ["Zn", 0.7132, 0.7336, 0.6584], ["O", 0.7491, 0.4694, 0.849], ["Zr", 0.2853, 0.2863, 0.6542], ["O", 0.4577, 0.47, 0.6336], ["Zr", 0.8151, 0.521, 0.6607], ["O", 0.6464, 0.0131, 0.6799], ["Zn", 0.6396, 0.7493, 0.7797], ["O", 0.1235, 0.98, 0.905], ["O", 0.5145, 0.9877, 0.9592], ["O", 0.3291, 0.4625, 0.7533], ["O", 0.1651, 0.8985, 0.7082], ["O", 0.4015, 0.7018, 0.7302], ["O", 0.5846, 0.1704, 0.8561], ["O", 0.4873, 0.2389, 0.7879], ["Zn", 0.9974, 0.3372, 0.6504], ["Zr", 0.2706, 0.6181, 0.764], ["O", 0.8196, 0.1104, 0.8612], ["O", 0.6891, 0.9425, 0.7312], ["Zr", 0.598, 0.3438, 0.8751], ["O", 0.5963, 0.8996, 0.8412], ["O", 0.509, 0.0238, 0.6315], ["O", 0.0489, 0.4442, 0.8559], ["O", 0.0036, 0.5133, 0.6344], ["Zn", 0.5092, 0.8657, 0.6501], ["O", 0.547, 0.2101, 0.9113], ["Zr", 0.0631, 0.6885, 0.9384], ["O", 0.8192, 0.172, 0.6357], ["Zr", 0.336, 0.4577, 0.8886], ["O", 0.4523, 0.6376, 0.9075], ["O", 0.0229, 0.5059, 0.9607], ["O", 0.9998, 0.6876, 0.6792], ["Zr", 0.9816, 0.2655, 0.8797], ["O", 0.1137, 0.4805, 0.7912], ["O", 0.2519, 0.7338, 0.9147], ["Zn", 0.7167, 0.6369, 0.9337], ["O", 0.5135, 0.1779, 0.6917], ["O", 0.341, 0.5568, 0.8477], ["O", 0.307, 0.3501, 0.8075], ["O", 0.3469, 0.1797, 0.632], ["O", 0.7753, 0.2459, 0.7993], ["O", 0.1714, 0.8508, 0.962], ["Zr", 0.6622, 0.1561, 0.9358], ["O", 0.2577, 0.1049, 0.755], ["Zn", 0.1378, 0.6344, 0.8783], ["Zr", 0.7865, 0.0823, 0.8182], ["O", 0.3455, 0.666, 0.9636], ["O", 0.2704, 0.7925, 0.7846], ["O", 0.9822, 0.9942, 0.9599], ["O", 0.9929, 0.6612, 0.8987], ["Zr", 0.6361, 0.1752, 0.659], ["O", 0.6673, 0.8337, 0.9598], ["O", 0.3287, 0.1718, 0.9613], ["O", 0.9518, 0.2671, 0.7485], ["Zr", 0.3289, 0.0948, 0.7141], ["O", 0.9706, 0.2236, 0.6863], ["O", 0.8329, 0.1667, 0.9608], ["O", 0.9917, 0.2032, 0.8164], ["O", 0.4377, 0.6839, 0.793], ["O", 0.4434, 0.3677, 0.8582], ["O", 0.8702, 0.8842, 0.6835], ["Zr", 0.1518, 0.3946, 0.8255], ["O", 0.816, 0.6689, 0.6343], ["O", 0.8092, 0.3468, 0.681], ["O", 0.0157, 0.0042, 0.6359], ["O", 0.42, 0.9932, 0.7382], ["O", 0.3258, 0.3007, 0.9144], ["O", 0.8026, 0.3855, 0.7369], ["Zn", 0.0884, 0.708, 0.7181], ["Zr", 0.0628, 0.9123, 0.6673], ["Zn", 0.9662, 0.8175, 0.8878], ["O", 0.769, 0.9508, 0.7873], ["Zn", 0.5954, 0.2083, 0.8161], ["O", 0.6449, 0.2983, 0.9623], ["Zr", 0.8238, 0.6272, 0.8238], ["Zn", 0.1608, 0.8734, 0.839], ["Zr", 0.8152, 0.957, 0.9324], ["Zr", 0.4701, 0.5443, 0.7197], ["Zn", 0.7437, 0.8117, 0.7155]]}, "definitions": "The barrier for holes is the channel's valence edge less the insulator's, and that for electrons is the insulator's conduction edge less the channel's. By our own rule, the glass's valence edge passes over one filled level for every 20 anions, which in oxides usually puts it 0.2 to 0.7 eV under the highest, and with nitrogen can put it further. Its conduction edge passes over up to as many empty levels that are spread over fewer than ten atoms.", "run_times": ["r²SCAN and HSE06 on the channel's crystal (4 atoms): 11 s on 16 vCPUs (Intel Xeon).", "melt, quench and vibrations of the glass with PET-MAD, 6 runs (109 atoms): 2,096 to 2,521 s each on 4 vCPUs (AMD EPYC).", "r²SCAN relaxation of the glass in the DFT code, 6 runs (109 atoms): 171 to 1,187 s each on 16 vCPUs (AMD EPYC, Intel Xeon).", "levels of the glass in the DFT code, once with HSE06 and twice with dielectric-dependent PBE0, 6 runs (109 atoms): 314 to 492 s each on 16 vCPUs (AMD EPYC, Intel Xeon).", "melt and quench of the insulator on the channel with PET-MAD, 10 runs (294 atoms): 824 to 2,091 s each on 16 vCPUs (AMD EPYC, Intel Xeon).", "r²SCAN relaxation of the stack in the DFT code, 10 runs (384 atoms): 339 to 1,074 s each on 16 vCPUs (AMD EPYC, Intel Xeon)."]}